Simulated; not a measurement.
{"formula": "La2TiO5", "space_group": "Pnma", "property": "point defect", "of": {"defect": "Cl on O's site", "site": ["O", "4c", 0.2618, 0.25, 0.3758]}, "method": {"name": "r²SCAN supercell at one k-point, searched from several starting structures in PBEsol, corrected for its size, and set against HSE06's band edges", "program": "VASP 6.6.1, with our DFT code for the band edges and the permittivity, and pydefect 0.10.1 for the correction", "known_error": "Twenty donors' levels were 0.15 eV from measured ones on average, but the seven deeper than 0.1 eV were 0.4 off and the worst 1.4; formation energies were 0.5 eV off for Schottky and Frenkel pairs, nearly all in halides, and a like calculation of neutral oxygen vacancies was 0.8 eV off."}, "notes": ["The remaining notes are on the crystal's structure and ground state.", "In a wide-gap oxide of Ti, V, Nb, Ta, Mo or W, the gap in r²SCAN is typically 0 to 15% below the measured edge of absorption, by our tests."], "structure": {"cell": {"a": 11.038, "b": 3.929, "c": 11.431}, "sites": [["La", "4c", 0.096, 0.25, 0.2157], ["La", "4c", 0.1364, 0.25, 0.5608], ["Ti", "4c", 0.1935, 0.25, 0.8722], ["O", "4c", 0.0385, 0.25, 0.8299], ["O", "4c", 0.2264, 0.25, 0.0337], ["O", "4c", 0.2618, 0.25, 0.3758], ["O", "4c", 0.2811, 0.25, 0.7298], ["O", "4c", 0.4915, 0.25, 0.102]], "relaxed_in": "r²SCAN", "starting_structure": "a measured one from the Crystallography Open Database"}, "values": {"host_band_gap_eV": 5.12, "stable_charges": [1, 0, -1], "transition_levels": [{"charges": "+1/0", "above_valence_band_eV": 4.09, "below_conduction_band_eV": 1.04}, {"charges": "0/-1", "above_valence_band_eV": 4.26, "below_conduction_band_eV": 0.86}], "formation_energy_with_fermi_level_at_valence_band_top_eV": {"+1": -2.39, "0": 1.7, "-1": 5.96}, "formation_energy_with_fermi_level_in_mid_gap_eV": 0.18, "growth_for_these_energies": {"favours_the_defect": "most", "chemical_potentials_from_elements_at_0_K_eV": {"Cl": -3.62, "O": -4.91}, "in_equilibrium_with": ["solid LaOCl from the Materials Project", "solid LaTiO₃ from the Materials Project"]}, "unpaired_electrons": {"+1": 0, "0": 1, "-1": 0}, "capture_of_a_carrier": {"charge_before": 0, "captures": "hole", "zero_phonon_line_eV": 4.09, "relaxation_energy_eV": 1.24, "mean_phonon_energy_meV": 61, "huang_rhys_factor": 20.2, "classical_barrier_to_nonradiative_capture_eV": 1.64, "emission_peak_if_radiative_eV": 2.85, "emission_width_at_300_K_eV": 0.71}}, "ground_state": {"method": "r²SCAN", "program": "our DFT code", "energy_above_hull_meV_per_atom": 0, "magnetic_order": "none"}, "notes_on_the_results": {"notes": ["Charges from +1 to −1 were calculated, in a supercell of 96 atoms whose images lie 11.0 Å apart. There, at one mean-value k-point, away from Γ, VASP relaxed 14 defect structures with PBEsol, and then, with r²SCAN, the best at each charge that the defect held. A relaxation stops, often at its first step in the second functional, once it is predicted to gain under 4 meV more in the first or 8 meV in the second, and that gain is counted. One that runs out of steps may have up to 50 meV left. The size correction (after Kumagai and Oba) uses a static permittivity of 15 to 72 by axis. Of three sites it is on the one that is lowest at a charge of +1, by 0.07 and 0.66 eV in PBEsol. Its other charges were started only there, and on another site its levels may differ. Of the five sites that O has, only three were calculated.", "Aligned by the mean electrostatic potential, HSE06's valence-band top lies 0.69 eV below r²SCAN's, and its conduction-band bottom 0.60 eV above r²SCAN's, whose gap is 3.84 eV with the supercell's settings. Unless it is said below, a deep level stays put while those edges move, so its depth changes by that edge's shift.", "At a charge of +1, it has 3 Ti at 2.77 to 3.47 Å, 6 O at 2.82 to 3.32 Å and 4 La at 2.86 to 3.55 Å, where O had 2 Ti at 2.03 Å, 2 La at 2.53 to 2.59 Å and 4 O at 2.67 to 3.00 Å (of which 1 La is now 5.05 Å away), and lies 2.1 Å off the site. At a charge of 0, with one unpaired electron and 81% of the atoms' spin on one Ti, it has 3 Ti at 2.69 to 3.21 Å, 6 O at 2.84 to 3.18 Å and 4 La at 2.89 to 3.64 Å, where O had 2 Ti at 2.03 Å, 2 La at 2.53 to 2.59 Å and 4 O at 2.67 to 3.00 Å (of which 1 La is now 5.25 Å away), and lies 2.4 Å off the site. At a charge of −1, it has 7 O at 2.76 to 3.33 Å, 3 Ti at 2.87 to 3.16 Å and 3 La at 2.90 to 3.21 Å, where O had 2 Ti at 2.03 Å, 2 La at 2.53 to 2.59 Å and 4 O at 2.67 to 3.00 Å (of which 2 La are now 3.72 to 5.34 Å away), and lies 2.7 Å off the site, and one O atom has moved 0.7 Å away from the defect's site.", "At a charge of 0 the defect can capture a hole from the valence-band top, which frees 4.09 eV. The atoms then move, by 3.4 amu^½ Å in mass-weighted distance, and give 1.24 eV to phonons, so the emission peaks at 2.85 eV. Of that relaxation, 0.34 eV is the correction for the cell's size, mostly for the ions' polarisation beyond it. The motion and its forces are only those within the cell. By the forces that set off that motion, the phonons' mean energy is 61 meV, and so the Huang–Rhys factor is 20. That makes the band 0.65 eV wide at half its height in the cold, and 0.71 eV at 300 K. The two states' parabolas cross 1.6 eV up, which is the classical barrier to capture without light. Any error in HSE06's gap passes into these energies. Stiff modes rule the phonons' mean energy, so the Huang–Rhys factor is a lower bound. The hole is taken from its band's edge, though by this method it first traps itself in this crystal, by 0.90 eV, which would lower the zero-phonon line by as much. In our tests in GaN, this method's emission peaks were 0.15 to 0.9 eV too low.", "Cl₂ and O₂ are taken as no richer than at 1000 K and 1 bar, and all else is at 0 K. With the Fermi level less than 2.39 eV above the valence-band top its energy is below zero, so it would form until it had pushed the Fermi level back. The supercell's shape and volume were held, and the strain around this Cl reaches its images, so the formation energies may be too high or too low.", "By this method, the last electron at a charge of −1 is bound hardly more deeply, if at all, than one that traps itself in the perfect crystal, which gains 0.76 eV with its self-interaction avoided. So it may belong or pass to the host, and that charge may not be stable. The charge 0 is stable by only 0.09 eV, which is within this method's error, so it may not be stable at all. At a charge of +1, 0 and −1 it has moved so far that it is really an interstitial beside a vacancy. Only the nearest neighbours are listed, so longer bonds may be left out. In such a compound of Ti, HSE06's gap may be too wide as well as too narrow, and the levels' depths err with it. The edges' error also passes into the formation energies of charged states, and of those with a shallow or localised carrier."]}, "run_times": {"this_property": ["Our DFT code, r²SCAN single point (32 atoms, 20 k-points): 21 s on 4 vCPUs (AMD EPYC).", "Our DFT code, HSE06 single point with band energies (32 atoms, 12 k-points, bands at 2 k-points): 4.9 min on 16 vCPUs (AMD EPYC).", "Our DFT code, r²SCAN single point with band energies (32 atoms, 48 k-points, bands at 4 k-points): 12 s on 16 vCPUs (AMD EPYC).", "Our DFT code, r²SCAN DFPT Γ-point phonons, permittivity and Born charges with their ground state (32 atoms, 20 k-points, further k-points of its own for the field's response): 1.9 min on 16 vCPUs (AMD EPYC).", "pydefect, finite-size charge corrections, 15 runs: 3 to 5 s each on 4 vCPUs (AMD EPYC), summing to 59 s.", "Its runs, timed or not, include those on the perfect crystal, and any on an element, but not those behind its hull of competing phases."]}}